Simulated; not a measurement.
{"formula": "C8H12NNaO10", "space_group": "P-1", "property": "electric field gradients and quadrupole couplings", "method": {"name": "r²SCAN+rVV10", "program": "dft", "known_error": "In our tests on 74 crystals, 83 quadrupole couplings of various elements lay typically 10% from the measured ones, and within 25% four times in five, though small ones can be far off."}, "notes": ["The gradients are for atoms at rest. Vzz is the tensor's principal value of largest size. A coupling is the size of eQVzz/h, for the isotope's tabulated quadrupole moment Q (Stone, IAEA, INDC(NDS)-0833, 2021). A site's number counts its element's sites in the structure's order.", "Our tests had no ²H, and no ¹⁴N in a molecule. Where water or a CH₃, NH₃ or NH₄ group turns, a measured coupling is an average, and can be far smaller.", "The remaining notes are on the crystal's structure and ground state.", "The gap in r²SCAN+rVV10 is typically 20 to 30% too narrow, by our tests."], "caution": "Some of these results are doubtful; see the notes after them.", "values": {"sites": {"Na": {"Vzz_1e21_V_per_m2": 0.95, "asymmetry": 0.1, "Vzz_axis": "towards a neighbouring O", "isotope": "23Na", "quadrupole_coupling_size_MHz": 2.39, "highest_NQR_line_MHz": 1.2}, "C1": {"Vzz_1e21_V_per_m2": 3.43, "asymmetry": 0.77}, "C2": {"Vzz_1e21_V_per_m2": 4.0, "asymmetry": 0.17}, "C3": {"Vzz_1e21_V_per_m2": 1.9, "asymmetry": 0.53}, "C4": {"Vzz_1e21_V_per_m2": 3.02, "asymmetry": 0.08}, "C5": {"Vzz_1e21_V_per_m2": 3.66, "asymmetry": 0.31}, "C6": {"Vzz_1e21_V_per_m2": 2.98, "asymmetry": 0.18}, "C7": {"Vzz_1e21_V_per_m2": 2.69, "asymmetry": 0.98}, "C8": {"Vzz_1e21_V_per_m2": 3.78, "asymmetry": 0.08}, "O1": {"Vzz_1e21_V_per_m2": 12.7, "asymmetry": 0.21, "isotope": "17O", "quadrupole_coupling_size_MHz": 7.89, "highest_NQR_line_MHz": 2.35}, "O2": {"Vzz_1e21_V_per_m2": -13.5, "asymmetry": 0.85, "isotope": "17O", "quadrupole_coupling_size_MHz": 8.38, "highest_NQR_line_MHz": 2.27}, "O3": {"Vzz_1e21_V_per_m2": -12.3, "asymmetry": 0.85, "isotope": "17O", "quadrupole_coupling_size_MHz": 7.62, "highest_NQR_line_MHz": 2.07}, "O4": {"Vzz_1e21_V_per_m2": -14.6, "asymmetry": 0.14, "isotope": "17O", "quadrupole_coupling_size_MHz": 9.01, "highest_NQR_line_MHz": 2.69}, "O5": {"Vzz_1e21_V_per_m2": -12.3, "asymmetry": 0.6, "isotope": "17O", "quadrupole_coupling_size_MHz": 7.61, "highest_NQR_line_MHz": 2.15}, "O6": {"Vzz_1e21_V_per_m2": -14.1, "asymmetry": 0.83, "isotope": "17O", "quadrupole_coupling_size_MHz": 8.73, "highest_NQR_line_MHz": 2.37}, "O7": {"Vzz_1e21_V_per_m2": -22.2, "asymmetry": 0.62, "isotope": "17O", "quadrupole_coupling_size_MHz": 13.7, "highest_NQR_line_MHz": 3.86}, "O8": {"Vzz_1e21_V_per_m2": -14.0, "asymmetry": 0.79, "isotope": "17O", "quadrupole_coupling_size_MHz": 8.65, "highest_NQR_line_MHz": 2.37}, "O9": {"Vzz_1e21_V_per_m2": -21.1, "asymmetry": 0.76, "isotope": "17O", "quadrupole_coupling_size_MHz": 13.1, "highest_NQR_line_MHz": 3.6}, "O10": {"Vzz_1e21_V_per_m2": -11.7, "asymmetry": 0.73, "isotope": "17O", "quadrupole_coupling_size_MHz": 7.26, "highest_NQR_line_MHz": 2.01}, "N": {"Vzz_1e21_V_per_m2": -2.47, "asymmetry": 0.26, "isotope": "14N", "quadrupole_coupling_size_MHz": 1.22, "highest_NQR_line_MHz": 0.996}, "H1": {"Vzz_1e21_V_per_m2": 3.21, "asymmetry": 0.1, "isotope": "2H", "quadrupole_coupling_size_MHz": 0.222, "highest_NQR_line_MHz": 0.172}, "H2": {"Vzz_1e21_V_per_m2": 2.41, "asymmetry": 0.12, "isotope": "2H", "quadrupole_coupling_size_MHz": 0.166, "highest_NQR_line_MHz": 0.13}, "H3": {"Vzz_1e21_V_per_m2": 3.54, "asymmetry": 0.12, "isotope": "2H", "quadrupole_coupling_size_MHz": 0.245, "highest_NQR_line_MHz": 0.191}, "H4": {"Vzz_1e21_V_per_m2": 2.81, "asymmetry": 0.04, "isotope": "2H", "quadrupole_coupling_size_MHz": 0.194, "highest_NQR_line_MHz": 0.148}, "H5": {"Vzz_1e21_V_per_m2": 3.81, "asymmetry": 0.11, "isotope": "2H", "quadrupole_coupling_size_MHz": 0.263, "highest_NQR_line_MHz": 0.205}, "H6": {"Vzz_1e21_V_per_m2": 2.87, "asymmetry": 0.05, "isotope": "2H", "quadrupole_coupling_size_MHz": 0.198, "highest_NQR_line_MHz": 0.151}, "H7": {"Vzz_1e21_V_per_m2": 3.41, "asymmetry": 0.1, "isotope": "2H", "quadrupole_coupling_size_MHz": 0.236, "highest_NQR_line_MHz": 0.183}, "H8": {"Vzz_1e21_V_per_m2": 2.83, "asymmetry": 0.04, "isotope": "2H", "quadrupole_coupling_size_MHz": 0.195, "highest_NQR_line_MHz": 0.149}, "H9": {"Vzz_1e21_V_per_m2": 4.01, "asymmetry": 0.11, "isotope": "2H", "quadrupole_coupling_size_MHz": 0.277, "highest_NQR_line_MHz": 0.215}, "H10": {"Vzz_1e21_V_per_m2": 3.81, "asymmetry": 0.12, "isotope": "2H", "quadrupole_coupling_size_MHz": 0.263, "highest_NQR_line_MHz": 0.205}, "H11": {"Vzz_1e21_V_per_m2": 3.9, "asymmetry": 0.11, "isotope": "2H", "quadrupole_coupling_size_MHz": 0.27, "highest_NQR_line_MHz": 0.21}, "H12": {"Vzz_1e21_V_per_m2": 3.44, "asymmetry": 0.13, "isotope": "2H", "quadrupole_coupling_size_MHz": 0.238, "highest_NQR_line_MHz": 0.186}}}, "structure": {"cell": {"a": 6.751, "b": 7.431, "c": 12.684, "alpha": 77.03, "beta": 82.96, "gamma": 74.89}, "sites": [["Na", "2i", 0.2466, 0.0151, 0.4901], ["C", "2i", 0.1373, 0.8833, 0.7859], ["C", "2i", 0.1596, 0.6997, 0.9776], ["C", "2i", 0.2015, 0.7023, 0.8666], ["C", "2i", 0.2083, 0.5312, 0.0536], ["C", "2i", 0.2877, 0.3608, 0.0195], ["C", "2i", 0.2995, 0.5336, 0.8309], ["C", "2i", 0.3321, 0.3657, 0.9092], ["C", "2i", 0.3617, 0.5305, 0.7126], ["O", "2i", -0.0002, 0.0143, 0.8285], ["O", "2i", 0.0716, 0.7806, 0.4929], ["O", "2i", 0.0865, 0.6584, 0.3032], ["O", "2i", 0.2047, 0.9056, 0.6914], ["O", "2i", 0.2426, 0.4878, 0.659], ["O", "2i", 0.2822, 0.1529, 0.2977], ["O", "2i", 0.355, 0.046, 0.9285], ["O", "2i", 0.4382, 0.2182, 0.5246], ["O", "2i", 0.4691, 0.8196, 0.2066], ["O", "2i", 0.4687, 0.4322, 0.3228], ["N", "2i", 0.4116, 0.1845, 0.8751], ["H", "2i", 0.018, 0.4155, 0.6891], ["H", "2i", 0.0355, 0.863, 0.2265], ["H", "2i", 0.0802, 0.7308, 0.4271], ["H", "2i", 0.0873, 0.8318, 1.0039], ["H", "2i", 0.133, 0.6735, 0.5481], ["H", "2i", 0.1774, 0.5314, 0.1393], ["H", "2i", 0.2246, 0.5735, 0.3029], ["H", "2i", 0.3171, 0.226, 0.0765], ["H", "2i", 0.3605, 0.0493, 0.2637], ["H", "2i", 0.375, 0.2345, 0.2952], ["H", "2i", 0.3835, 0.2951, 0.579], ["H", "2i", 0.4494, 0.3118, 0.4575]], "relaxed_in": "r²SCAN+rVV10", "starting_structure": "a measured one from the Crystallography Open Database"}, "ground_state": {"method": "r²SCAN+rVV10", "program": "dft", "energy_above_hull_meV_per_atom": 221, "magnetic_order": "none"}, "notes_on_the_results": {"notes": ["Where the asymmetry is near 1, Vzz's sign and axis say little.", "The remaining notes are on the crystal's structure and ground state.", "Its volume ends 5% smaller than in the measured structure from which it began. The calculation leaves out thermal and zero-point expansion."]}, "run_times": {"this_property": ["r²SCAN+rVV10 single point with electric field gradients (64 atoms, 80 k-points): 48 s on 16 vCPUs (AMD EPYC)."]}}